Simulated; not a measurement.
{"formula": "Sc2O3", "space_group": "Ia-3", "property": "the elastic constants, and the bulk, shear and Young's moduli, in HSE06", "method": {"name": "small strains in HSE06, starting from the crystal as relaxed in HSE06", "program": "dft", "run_in": "HSE06", "as_run": ["The DFT code strained the relaxed crystal in HSE06. Its stresses are corrected for a coarse k-mesh by runs of r²SCAN."], "in_general": "The crystal is relaxed in HSE06, with D3 dispersion if its ground state is in HSE06+D3 or has layers, chains or molecules, and strained slightly along each independent direction, in its magnetic order. Each cell's atoms are relaxed on a coarse k-mesh, and r²SCAN's change of stress on a fine one corrects for that, except in magnetic, correlated or nearly gapless insulators. The moduli are Hill's means at 0 K. The DFT code relaxes the crystal and each strained cell's atoms, and gives the stresses. Our own scripts combine them and fit the constants."}, "notes": ["The DFT code strained the relaxed crystal in HSE06. Its stresses are corrected for a coarse k-mesh by runs of r²SCAN."], "values": {"bulk_modulus_in_HSE06_in_GPa": 183, "shear_modulus_in_HSE06_in_GPa": 89, "Young's_modulus_in_HSE06_in_GPa": 230}, "structure": {"cell": {"a": 9.823}, "sites": [["Sc", "8a", 0, 0, 0], ["Sc", "24d", 0.2859, 0, 0.25], ["O", "48e", 0.0957, 0.1413, 0.6313]], "relaxed_in": "HSE06", "starting_structure": "a measured one from the Crystallography Open Database"}, "notes_on_the_results": {"notes": ["Elastic constants in GPa (atoms relaxed under strains of about 1%): C₁₁ = 292, C₁₂ = 129, C₄₄ = 94.7.", "A polycrystal, by Hill's mean: bulk modulus 183 GPa, shear modulus 89.3 GPa, Young's modulus 230 GPa, Poisson's ratio 0.29.", "Held at the hybrid's lattice and not its own, and with its atoms relaxed, r²SCAN gives a bulk modulus of 185 GPa and a shear modulus of 87.1 GPa."]}, "run_times": {"this_calculation": ["r²SCAN relaxation in a fixed cell for the elastic constants, 3 runs (40 atoms, 4×4×4 k-mesh, 5 steps): 56 to 74 s each on 16 vCPUs, summing to 3.3 min.", "HSE06 relaxation in a fixed cell for the elastic constants, 2 runs (40 atoms, 2×2×2 k-mesh, 4 steps): 3.4 to 4.6 min each on 16 vCPUs (AMD EPYC).", "r²SCAN single point for the elastic constants, 2 runs (40 atoms, 2×2×2 k-mesh): 9 s each on 4 vCPUs (AMD EPYC).", "r²SCAN single point for the elastic constants, 2 runs (40 atoms, 4×4×4 k-mesh): 9 to 10 s each on 16 vCPUs (AMD EPYC).", "Together these used 3.1 vCPU-hours."]}}